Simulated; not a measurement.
{"formula": "Cu2InAlS4", "space_group": "I-4", "property": "point defect", "of": {"defect": "interstitial H"}, "method": {"name": "HSE06 supercell at one k-point, with the atoms held where r²SCAN left them after a search in PBEsol, and corrected for its size", "program": "VASP 6.6.1, with our DFT code for the band gap and the permittivities, and pydefect 0.10.1 for the correction", "known_error": "Hydrogen's levels were 0.09 eV from measured ones on average in eight semiconductors."}, "notes": ["Charges from +1 to −1 were calculated, in a supercell of 48 atoms whose images lie 10.1 Å apart. There, at one mean-value k-point, away from Γ, VASP relaxed eleven defect structures with PBEsol, and then, with r²SCAN, the best at each charge that the defect held. A relaxation stops, often at its first step in the second functional, once it is predicted to gain under 4 meV more in the first or 8 meV in the second, and that gain is counted. One that runs out of steps may have up to 50 meV left. The size correction (after Kumagai and Oba) uses a static permittivity of 9.2 to 9.7 by axis.", "Only its likeliest places were calculated, so a lower one may have been missed. Only the nearest neighbours are listed, so longer bonds may be left out.", "The remaining notes are on the crystal's structure and ground state.", "r²SCAN puts Cu's and Ag's filled d levels too high, so such a compound's gap is typically 0.6 to 1.1 eV too narrow, and can close."], "structure": {"cell": {"a": 5.406, "c": 10.805}, "sites": [["Cu", "2a", 0, 0, 0], ["Cu", "2c", 0, 0.5, 0.25], ["In", "2b", 0, 0, 0.5], ["Al", "2d", 0, 0.5, 0.75], ["S", "8g", 0.2319, 0.2399, 0.8674]], "relaxed_in": "r²SCAN", "starting_structure": "a calculated one from the Materials Project"}, "values": {"host_band_gap_eV": 2.06, "stable_charges": [1, -1], "transition_levels": [{"charges": "+1/-1", "above_valence_band_eV": 1.3, "below_conduction_band_eV": 0.77}]}, "ground_state": {"method": "r²SCAN", "program": "our DFT code", "energy_above_hull_meV_per_atom": 5, "magnetic_order": "none"}, "notes_on_the_results": {"notes": ["VASP then ran HSE06 on four of the defect's structures and on the perfect cell, with the atoms held. Those are the states that were stable in r²SCAN or might become so, and the hybrid hasn't tested any other charge. The valence-band top is the perfect cell's highest level, moved by r²SCAN's step from its k-point to the true top, and the gap of 2.1 eV is HSE06's by our DFT code.", "As the Fermi level rises through the gap, the defect's charge goes from +1 to −1. (+1/−1) lies 1.30 eV above the valence-band top and 0.77 eV below the conduction-band bottom. It takes more than one electron at once (negative U), and there the charge 0 lies 0.74 eV higher by a hydrogen-like estimate.", "Counting from the valence-band top, the study from r²SCAN's energies, in the same gap, has (+1/−1) at 1.32 eV.", "At a charge of +1, it has 1 S at 1.39 Å. At a charge of −1, it has 1 Al at 1.70 Å and 1 In at 1.93 Å."]}, "run_times": {"this_property": ["Our DFT code, r²SCAN single point (8 atoms, 75 k-points): 6 s on 4 vCPUs (Intel Xeon 6975P-C).", "Our DFT code, HSE06 single point (8 atoms, 5×5×5 k-mesh): 42 s on 16 vCPUs (AMD EPYC).", "Our DFT code, r²SCAN single point with band energies (8 atoms, 128 k-points, bands at 4 k-points): 8 s on 4 vCPUs (AMD EPYC).", "Our DFT code, r²SCAN DFPT Γ-point phonons, permittivity and Born charges with their ground state (8 atoms, 128 k-points, further k-points of its own for the field's response): 32 s on 16 vCPUs (AMD EPYC 9R45).", "pydefect, finite-size charge corrections, 17 runs: 2 to 3 s each on 4 vCPUs, summing to 42 s.", "Its runs, timed or not, include those on the perfect crystal, and the semilocal search for the defect's structures."]}}